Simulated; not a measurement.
{"title": "Dissociative adsorption, on bare amorphous InGaZnO₄: SiCl₄ dissociates at its bond to Cl", "sort": "dissociative adsorption", "process": "Steps of this sort occur in chemical vapour and atomic layer deposition. These molecules and this surface are one of many combinations that were calculated for comparison, and need not be a working process.", "equation": "SiCl₄ → SiCl₃* + Cl*", "notation": "A star marks what is bound to the surface.", "surface": "bare amorphous InGaZnO₄", "molecules": ["SiCl₄, silicon tetrachloride"], "series": [{"series": "on several surfaces: SiCl₄ dissociates at its bond to Cl", "what_changes": "the surface", "here": "bare amorphous InGaZnO₄"}, {"series": "on bare amorphous InGaZnO₄: MCl₄ dissociates at its bond to Cl", "what_changes": "the central atom M", "here": "Si"}, {"series": "on bare amorphous InGaZnO₄: a precursor of Si dissociates at its bond to Cl", "what_changes": "the rest of the precursor", "here": "SiCl₄"}], "method": {"slab": "The slab was cut from a glass that the learned potential PET-MAD-S 1.6 quenched from the melt, and that r²SCAN+rVV10 relaxed to zero stress. Its lower part is held, and carries three split water molecules. That potential placed the water, and annealed the slab, and r²SCAN+rVV10 then chose among several forms. This is one patch of 1.2 nm² of one glass, whose sites differ from each other and from other patches'. For this record DFT relaxed all but the 49 held atoms of the slab's 93 (Ga₁₂In₁₂Zn₁₂H₆O₅₁), in a periodic cell of 10.83 by 10.76 Å at 88° (1.16 nm²) that is 30 Å high. Any DFT that went into making the slab beforehand, as for its lattice constants, was done in our DFT code, another plane-wave PAW code.", "dft": "Plane-wave PAW DFT in VASP 6.6.1, with a cutoff of 500 eV, the Γ point alone, Gaussian smearing of 0.01 eV and a dipole correction. Each gas is one molecule in a box, at the same cutoff. The PAW datasets are VASP's Cl_h, Ga_d, H_GW, In_d, O_GW_new, Si and Zn_GW, whose projectors are applied in real space on slabs. Structures were converged on r²SCAN+rVV10's own forces, to 0.03 eV/Å unless a doubt says otherwise, by our optimiser, in which a learned potential only chooses the next point. Each energy is then a single point from a fresh start, with its total moment held at a whole number. Where a closed shell on a slab had orbitals that polarise easily, or a narrow gap, a start with opposed moments was tried too, and a triplet if that won, if the gap was narrow or, in r²SCAN+rVV10, if one atom had filled and empty levels close together. A molecule with a small gap was tried at other total moments. Other methods began from r²SCAN+rVV10's moments, and on a slab kept an open shell's total. The lowest state is given, and that search can miss a lower one. The values in HSE06-D3(BJ), rev-vdW-DF2 and RPBE are such single points on r²SCAN+rVV10's structures, and not those methods' own minima or saddles. RPBE has no dispersion term, so can put a state that dispersion binds, as it does a large adsorbed molecule, far too high. Short launches in RPBE start each run, seed its spins, and print the charges of r²SCAN+rVV10's orbitals, which they then hold still. Their energies and forces, of which VASP can warn, aren't used.", "search": "Paths were searched with the potential PET-MAD (PET-MAD-S 1.6, learned from r²SCAN without spin), with D3(BJ) added. From 16 choices of reacting atoms it relaxed 202 poses with the bonds half made, tried to climb from 32 of them to saddles, and drove the bonds from 20 other starts, and found 13 paths, repeats included. The choices were of these sorts: with the molecule's Si brought to an O atom bonded to two Ga, and its Cl to a Zn atom bonded to three O; with the molecule's Si brought to an O atom bonded to one Ga and one In, and its Cl to an In atom bonded to four O, across the bond between those; with the molecule's Si brought to an O atom bonded to one Ga and one In, and its Cl to a Ga atom bonded to four O; with the molecule's Si brought to an O atom bonded to two Ga, and its Cl to a Ga atom bonded to four O, across the bond between those; with the molecule's Si brought to an O atom bonded to two Ga and one Zn, and its Cl to a Zn atom bonded to three O, across the bond between those; with the molecule's Si brought to an O atom bonded to three Zn, and its Cl to a Zn atom bonded to three O, across the bond between those; with the molecule's Si brought to an O atom bonded to one Ga and one In, and its Cl to a Ga atom bonded to four O, across the bond between those; with the molecule's Si brought to an O atom bonded to one Ga, one In and one Zn, and its Cl to a Zn atom bonded to three O, across the bond between those. A second learned potential made 155 further searches for saddles and relaxed 200 poses of the adsorbed gas. The path that is given began as the second potential's proposal. 6 of the lowest paths were then tried in DFT. Each saddle has a negative curvature in DFT, and was followed down on both sides. A lower path, or another reaction altogether, may exist. Any barrier between the gas and the path's start wasn't searched for in DFT.", "zero_point_terms": "They are harmonic, from the vibrations of 11 atoms at and around the reacting bonds, with all the others held. Each is for r²SCAN+rVV10's own states, and needn't suit a method whose value is between others. DFT's are from central differences of 0.03 Å, which soften the turning of an X–H, so that a free H₂'s or HF's reads up to about 200i cm⁻¹. "}, "known_errors": ["This sort of step missed our check against measurements. Against 2 measured activation energies of water's and methanol's sticking on Si(001), with zero-point terms added, r²SCAN+rVV10 was off by 0.45 eV on average (123% of their mean size), and too low in each. On the same structures the error was 0.27 eV (74%) in HSE06-D3(BJ), 0.33 eV (92%) in rev-vdW-DF2, 0.15 eV (40%) in RPBE. An apparent activation energy of sticking is only a rough measure of the saddle's energy from the gas. No precursor was checked. These checks, and any counts of repeated searches, are from calculations in our DFT code, another code. On our DFT code's structures for 81 cases, VASP's barriers and energies differed from that code's by a mean 0.016 eV in r²SCAN+rVV10 (1.4% of their mean size), by 0.009 eV or less in HSE06-D3(BJ) and RPBE (under 1%), and by 0.031 eV in rev-vdW-DF2 (3%). In the 38 quickest of 64 cases that were repeated whole, r²SCAN+rVV10's values differed by a median 0.013 eV (1%). But three of those searches ended with another path or site, and had values up to fourfold, or 1.5 eV, apart.", "In 97 random steps of this kind, searched with one potential, a second search with twice the tries found a path more than 0.1 eV lower, or one with no barrier, in 16, where barriers averaged 0.9 eV. Three slower ones hadn't ended, and neither search can find a mechanism that wasn't among its routes.", "In our DFT code, a finer k-mesh moved barriers and reaction energies by under 0.01 eV on average (under 1%), and by 0.17 eV at most.", "Energies are electronic ones, extrapolated to no smearing, with no zero-point, thermal or entropy terms and no spin–orbit coupling. They hold for this slab and coverage, and the slab's size wasn't varied for this case."], "reacting_bonds": {"site_and_mechanism": "with the molecule's Si brought to an O atom bonded to three Zn, and its Cl to a Zn atom bonded to three O, across the bond between those", "bonds_to_form": ["Si94–O61", "Cl95–Zn73"], "bonds_to_break": ["Si94–Cl95"], "bonds_free_to_break_or_stay": ["O61–Zn73"]}, "outcome": "Two saddles were found on the path.", "values": [{"quantity": "barrier"}, {"quantity": "saddle's energy from the gas", "definition": "The energy of saddle 1 less that of the reactants apart. It's negative where the saddle lies below the gas's level. In RPBE, another of the path's saddles or minima gives a larger value, which is the one given.", "eV": {"r²SCAN+rVV10": -0.83, "HSE06-D3(BJ)": -0.89, "rev-vdW-DF2": -0.64, "RPBE": 0.71}, "agreement": "The slab's 3 methods with dispersion agree on the sign, and span 0.25 eV, or 30% of r²SCAN+rVV10's value. RPBE, without dispersion, has the opposite sign to r²SCAN+rVV10.", "zero_point_term_to_add_eV": {"r²SCAN+rVV10": 0.01}}, {"quantity": "reverse barrier"}, {"quantity": "largest rise"}, {"quantity": "adsorption energy", "definition": "The energy of intermediate 1 less that of the reactants apart. It's negative where the gas binds. In that state O61–Si94 formed already, though none of the step's bonds has parted. Places near the reacting sites were searched, and DFT also began from the lowest pose of a separate search over the whole face.", "eV": {"r²SCAN+rVV10": -1.36, "HSE06-D3(BJ)": -1.48, "rev-vdW-DF2": -1.05, "RPBE": 0.44}, "agreement": "The slab's 3 methods with dispersion agree on the sign, and span 0.43 eV, or 32% of r²SCAN+rVV10's value. RPBE, without dispersion, has the opposite sign to r²SCAN+rVV10.", "zero_point_term_to_add_eV": {"r²SCAN+rVV10": 0.02}}, {"quantity": "reaction energy", "definition": "The energy of the path's end less that of the reactants apart. It's negative where the step releases energy. The product is the minimum in which this path ends, and may not be the lowest.", "eV": {"r²SCAN+rVV10": -3.0, "HSE06-D3(BJ)": -3.04, "rev-vdW-DF2": -2.51, "RPBE": -1.19}, "agreement": "The slab's 3 methods with dispersion agree on the sign, and span 0.53 eV, or 18% of r²SCAN+rVV10's value. RPBE, without dispersion, has the same sign as r²SCAN+rVV10.", "zero_point_term_to_add_eV": {"r²SCAN+rVV10": 0.04}}, {"quantity": "reaction energy to the lowest product found", "definition": "The same equation's energy, to the lowest product of a separate search over sites and conformers, which a learned potential proposed and DFT relaxed. No path to that product was calculated. This case's series take this value. Its route or site, before it relaxed: with the molecule's Si brought to an O atom bonded to two Ga, and its Cl to a Ga atom bonded to four O, across the bond between those. In it O66 is bonded to Si94 and Ga83; Ga81 is bonded to O67, O79, O69 and Cl95; Si94 is bonded to O66, Cl96, Cl98 and Cl97; Cl95 is bonded to Ga81.", "eV": {"r²SCAN+rVV10": -3.1, "HSE06-D3(BJ)": -3.27, "rev-vdW-DF2": -2.67, "RPBE": -1.67}, "agreement": "The slab's 3 methods with dispersion agree on the sign, and span 0.60 eV, or 19% of r²SCAN+rVV10's value. RPBE, without dispersion, has the same sign as r²SCAN+rVV10."}], "notes": ["In the potential, 5 of the 13 paths that were found reached the product with no saddle.", "HSE06-D3(BJ)'s exact exchange is on VASP's coarser grid (PRECFOCK = Fast). "], "states": {"about": "All of these are r²SCAN+rVV10's, unless a key names another method. An atom's number is its place in the cell, and a bonded neighbour is any atom within about 1.3 times the sum of the covalent radii, which at a saddle can be a mere contact. Energies count from the surface before the step, with any arriving gas far away. An imaginary wavenumber is from DFT's curvature along a direction that the optimiser's model gave, so its size is roughly a lower limit. A slab's gap and edges are those of the whole thin slab at its k-points, surface states and underside included, so they aren't the material's own. Where a molecule has no bound empty level, its LUMO is a state of its box. The dipole is the whole cell's, and is positive where its positive end is on top. Bader's charges are from VASP's smooth valence density, in basins that critic2 found, and in tests lay up to 0.23 e from those of our DFT code (about 6% of Si's, and 10% of H's). ", "in_order": [{"state": "the surface before the step", "is": "a minimum", "lengths_Å": {"O61–Zn73": 1.83}, "bonded_neighbours_Å": {"O61": "Zn73 1.83, Zn75 1.91, Zn60 1.93", "Zn73": "O69 1.82, O61 1.83, O80 2.07"}, "bader_charges_e": {"O61": -1.19, "Zn73": 1.25}, "gap_eV": {"r²SCAN+rVV10": 1.92, "HSE06-D3(BJ)": 2.99}, "band_edges_from_the_vacuum_eV": {"r²SCAN+rVV10": {"highest_filled": -7.24, "lowest_empty": -5.32}, "HSE06-D3(BJ)": {"highest_filled": -8.03, "lowest_empty": -5.04}}, "dipole_e_Å": -1.21}, {"state": "the arriving gas", "is": "a molecule of SiCl₄", "lengths_Å": {"Si94–Cl95": 2.02}, "bonded_neighbours_Å": {"Si94": "Cl96 2.02, Cl98 2.02, Cl97 2.02, Cl95 2.02", "Cl95": "Si94 2.02"}, "bader_charges_e": {"Si94": 2.91, "Cl95": -0.73}, "homo_lumo_gap_eV": {"r²SCAN+rVV10": 7.12, "HSE06-D3(BJ)": 7.92}}, {"state": "the path's start", "is": "a minimum", "energy_eV": -0.87, "lengths_Å": {"Si94–O61": 3.07, "Cl95–Zn73": 3.89, "Si94–Cl95": 2.02, "O61–Zn73": 1.83}, "bonded_neighbours_Å": {"O61": "Zn73 1.83, Zn75 1.90, Zn60 1.92", "Zn73": "O69 1.82, O61 1.83, O80 2.06", "Si94": "Cl96 2.01, Cl95 2.02, Cl98 2.04, Cl97 2.06", "Cl95": "Si94 2.02"}, "bader_charges_e": {"O61": -1.2, "Zn73": 1.25, "Si94": 2.9, "Cl95": -0.71, "sum over the atoms from the gas": 0.03}, "gap_eV": {"r²SCAN+rVV10": 1.99, "HSE06-D3(BJ)": 3.06}, "dipole_e_Å": -1.01}, {"state": "saddle 1", "is": "a saddle", "energy_eV": -0.83, "lengths_Å": {"Si94–O61": 2.61, "Cl95–Zn73": 3.66, "Si94–Cl95": 2.03, "O61–Zn73": 1.86}, "angles_deg": {"Cl95–Si94–O61": 77, "Zn73–O61–Si94": 106, "Si94–Cl95–Zn73": 72, "O61–Zn73–Cl95": 52}, "bonded_neighbours_Å": {"O61": "Zn73 1.86, Zn75 1.91, Zn60 1.94", "Zn73": "O69 1.83, O61 1.86, O80 2.05", "Si94": "Cl95 2.03, Cl96 2.03, Cl98 2.06, Cl97 2.07", "Cl95": "Si94 2.03"}, "bader_charges_e": {"O61": -1.21, "Zn73": 1.26, "Si94": 2.88, "Cl95": -0.71, "sum over the atoms from the gas": 0.01}, "gap_eV": {"r²SCAN+rVV10": 1.96, "HSE06-D3(BJ)": 3.03}, "dipole_e_Å": -1.13}, {"state": "intermediate 1", "is": "a minimum", "energy_eV": -1.36, "lengths_Å": {"Si94–O61": 1.75, "Cl95–Zn73": 3.64, "Si94–Cl95": 2.08, "O61–Zn73": 2.06}, "bonded_neighbours_Å": {"O61": "Si94 1.75, Zn75 1.98, Zn73 2.06, Zn60 2.07", "Zn73": "O69 1.83, O80 1.97, O61 2.06, Cl98 2.35", "Si94": "O61 1.75, Cl95 2.08, Cl96 2.08, Cl97 2.16, Cl98 2.28", "Cl95": "Si94 2.08"}, "bader_charges_e": {"O61": -1.42, "Zn73": 1.27, "Si94": 2.9, "Cl95": -0.72, "sum over the atoms from the gas": 0.09}, "gap_eV": {"r²SCAN+rVV10": 1.85, "HSE06-D3(BJ)": 2.91}, "dipole_e_Å": -1.44, "other_bonds_since_the_reactants": "Zn73–Cl98 and Ga83–Cl97 formed"}, {"state": "saddle 2", "is": "a saddle", "energy_eV": -1.13, "lengths_Å": {"Si94–O61": 1.73, "Cl95–Zn73": 2.62, "Si94–Cl95": 2.18, "O61–Zn73": 1.99}, "angles_deg": {"Cl95–Si94–O61": 87, "Zn73–O61–Si94": 103, "Si94–Cl95–Zn73": 74, "O61–Zn73–Cl95": 70}, "bonded_neighbours_Å": {"O61": "Si94 1.73, Zn73 1.99, Zn75 2.03, Zn60 2.08", "Zn73": "O69 1.83, O61 1.99, O80 2.03, Cl95 2.62", "Si94": "O61 1.73, Cl96 2.06, Cl98 2.12, Cl95 2.18, Cl97 2.25", "Cl95": "Si94 2.18, Zn73 2.62"}, "bader_charges_e": {"O61": -1.42, "Zn73": 1.29, "Si94": 2.9, "Cl95": -0.7, "sum over the atoms from the gas": 0.07}, "gap_eV": {"r²SCAN+rVV10": 1.86, "HSE06-D3(BJ)": 2.92}, "dipole_e_Å": -1.37, "other_bonds_since_the_reactants": "Ga83–Cl97 formed"}, {"state": "the path's end", "is": "a minimum", "energy_eV": -3.0, "lengths_Å": {"Si94–O61": 1.6, "Cl95–Zn73": 2.3, "Si94–Cl95": 4.08, "O61–Zn73": 2.0}, "bonded_neighbours_Å": {"O61": "Si94 1.60, Zn75 1.99, Zn73 2.00", "Zn73": "O69 1.86, O61 2.00, O80 2.02, Cl95 2.30", "Si94": "O61 1.60, Cl96 2.00, Cl98 2.05, Cl97 2.06", "Cl95": "Zn62 2.27, Zn73 2.30"}, "bader_charges_e": {"O61": -1.48, "Zn73": 1.29, "Si94": 2.98, "Cl95": -0.58}, "gap_eV": {"r²SCAN+rVV10": 1.77, "HSE06-D3(BJ)": 2.82}, "dipole_e_Å": -1.2, "other_bonds_since_the_reactants": "Zn62–Cl95 formed, and Zn60–O61 parted"}]}, "structures": {"about": "Positions in Å of the reacting groups and the atoms that hold them, with the vacuum along +z. The slab is periodic in its plane, so two bonded atoms may be printed a cell apart. The minima and saddles are r²SCAN+rVV10's.", "the path's start": "Zn60 3.89 8.48 14.33; O61 2.48 8.72 15.62; Zn62 -1.52 10.86 15.43; O69 -0.41 6.85 16.53; Zn73 0.80 8.04 15.86; Zn75 1.88 10.42 15.02; O80 -0.16 9.59 14.89; Ga83 6.96 8.88 15.58; Si94 4.11 8.22 18.18; Cl95 4.17 6.54 17.05; Cl96 5.20 7.95 19.84; Cl97 4.85 9.88 17.22; Cl98 2.19 8.61 18.76", "saddle 1": "Zn60 3.90 8.50 14.32; O61 2.51 8.73 15.65; Zn62 -1.51 10.87 15.43; O69 -0.41 6.86 16.52; Zn73 0.79 8.08 15.90; Zn75 1.89 10.42 15.02; O80 -0.14 9.60 14.89; Ga83 6.97 8.89 15.57; Si94 3.70 8.51 17.96; Cl95 3.92 6.67 17.16; Cl96 4.61 8.41 19.77; Cl97 4.72 10.06 17.03; Cl98 1.77 9.04 18.45", "saddle 2": "Zn60 4.02 8.69 14.18; O61 2.66 8.75 15.75; Zn62 -1.39 10.89 15.45; O69 -0.46 6.86 16.52; Zn73 0.80 8.09 16.04; Zn75 1.87 10.47 15.00; O80 -0.01 9.59 14.92; Ga83 7.00 8.97 15.56; Si94 3.26 8.91 17.37; Cl95 2.42 6.93 17.74; Cl96 4.50 8.72 19.00; Cl97 4.76 10.32 16.46; Cl98 1.72 10.22 17.99", "the path's end": "Zn60 4.33 8.90 13.85; O61 2.22 9.24 16.48; Zn62 -1.37 11.03 15.89; O69 -0.32 6.88 16.60; Zn73 0.32 8.62 16.58; Zn75 1.78 10.41 14.92; O80 -0.04 9.69 14.89; Ga83 7.25 8.97 15.53; Si94 3.19 9.85 17.60; Cl95 -0.88 10.08 17.89; Cl96 3.57 8.53 19.06; Cl97 4.92 10.44 16.67; Cl98 2.41 11.57 18.40"}, "run_times": ["search for the step's paths with the learned potential PET-MAD and D3(BJ) (98 atoms): 3,923 s on 16 vCPUs (AMD EPYC).", "first guesses at the step's saddles with the learned potential PET-MAD and D3(BJ) (98 atoms): 413 s on 16 vCPUs (AMD EPYC).", "searches for saddles and their ends with a learned potential, and not DFT, 3 runs (98 atoms): 35 to 178 s each on one shared H100.", "turning groups about their bonds, with no energies: 2 s on 4 vCPUs (AMD EPYC).", "relaxations with a learned potential, and not DFT, 2 runs (98 atoms): 31 to 60 s each on one shared H100.", "checks of the proposed structures with the learned potential PET-MAD and D3(BJ), 2 runs (98 atoms): 24 to 294 s each on 8 vCPUs (AMD EPYC, Intel Xeon).", "r²SCAN+rVV10 relaxation in VASP, with the learned potential PET-MAD choosing the steps, 9 runs (93 to 98 atoms): 703 to 3,975 s each on 32 vCPUs (AMD EPYC, Intel Xeon).", "r²SCAN+rVV10 single point in VASP, after a rough start in RPBE, 13 runs (93 to 98 atoms): 725 to 2,388 s each on 32 vCPUs (AMD EPYC, Intel Xeon).", "r²SCAN+rVV10 relaxation of a molecule in VASP, with the learned potential PET-MAD choosing the steps (5 atoms): 163 s on 8 vCPUs (AMD EPYC).", "r²SCAN+rVV10 single point of a molecule in VASP, after a rough start in RPBE (5 atoms): 91 s on 8 vCPUs (AMD EPYC).", "r²SCAN+rVV10 search for saddles and their ends in VASP, with the learned potential PET-MAD choosing the steps, 2 runs (98 atoms): 6,252 to 34,133 s each on 32 vCPUs (AMD EPYC).", "search for the lowest product with the learned potential PET-MAD and D3(BJ) (98 atoms): 267 s on 16 vCPUs (Intel Xeon).", "rev-vdW-DF2 single point in VASP, after a rough start in RPBE, 7 runs (93 to 98 atoms): 1,649 to 2,161 s each on 16 vCPUs (AMD EPYC, Intel Xeon).", "RPBE single point in VASP, after a rough start in RPBE, 7 runs (93 to 98 atoms): 801 to 1,417 s each on 16 vCPUs (AMD EPYC, Intel Xeon).", "HSE06-D3(BJ) single point in VASP, after a rough start in RPBE, 7 runs (93 to 98 atoms): 885 to 1,646 s each on 32 vCPUs (AMD EPYC, Intel Xeon).", "rev-vdW-DF2 single point of a molecule in VASP, after a rough start in RPBE (5 atoms): 49 s on 8 vCPUs (AMD EPYC).", "RPBE single point of a molecule in VASP, after a rough start in RPBE (5 atoms): 23 s on 8 vCPUs (Intel Xeon).", "HSE06-D3(BJ) single point of a molecule in VASP, after a rough start in RPBE (5 atoms): 42 s on 8 vCPUs (AMD EPYC).", "r²SCAN+rVV10 force constants by finite differences in VASP, 6 runs (93 to 98 atoms): 7,015 to 23,950 s each on 32 vCPUs (AMD EPYC, Intel Xeon).", "r²SCAN+rVV10 force constants by finite differences in VASP (5 atoms): 1,068 s on 8 vCPUs (Intel Xeon)."]}